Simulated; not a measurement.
{"material": "amorphous Si₈₇Al₁₃ oxide", "family": "silicate glasses and oxynitrides", "design": {"base": "Si", "second": "Al", "second_percent": 13, "third": null, "third_percent": 0, "fourth": null, "fourth_percent": 0, "nitrogen": 0}, "nominal_atomic_percent": {"Al": 4.43, "O": 65.93, "Si": 29.64}, "method": "One cell of this glass, which learned potentials quenched from the melt and DFT then relaxed. One cell's values scatter about the glass's. Springs kept the hot anions from pairing. So fast a quench leaves more disorder than a real glass has, and the composition may really crystallise or unmix. VASP then calculated the cells in r²SCAN+rVV10 at one k-point, without spin. A cell counts as relaxed if no force is over 0.15 eV/Å. A learned potential proposes how the ions follow a strain or a field, and directions in which it slides are pinned. That can leave one cell's modulus a fifth too high. The moduli are Voigt's averages, an upper bound. Neighbours are counted within 1.32 times the cation's usual distance to its three nearest anions, and their means are over the cations. The mean bond length averages each kind of bond's median. The formation energy is from the elements' crystals and molecules, whose runs had their own cutoff and k-meshes, with no correction. The electrons' responses are plain r²SCAN's. The spectrum is of independent electrons on a finer mesh, with the empty bands raised by HSE06's shift. Tauc's line is fitted where α is 30,000 to 200,000 per cm, and no gap is given where it ends well below the cells' lowest transitions. The index is at 633 nm, from ε∞ in a finite field, with that spectrum's dispersion.", "check_against_measurements": {"summary": "Against measurements on dense films and bulk glasses of oxides and oxynitrides, this method's mean error, and its root-mean-square error in a change, were: density 1% low and 5% (45 cases); Young's modulus 18% low and 21% (29 cases); index 1% high and 3% (34 cases); dielectric constant κ 3% low and 37% (76 cases); Tauc gap 13% low and 23% (31 cases, and 1 with no value). Over amorphous materials of all sorts, they were 1% high and 2% for 50 bond lengths, and 1% high and 13% for 53 coordination numbers. No formation energy or thermal conductivity was compared.", "properties": {"density": {"bar": "met", "least_change_taken_as_resolved": "12%"}, "Young's modulus": {"bar": "missed, with an error in a change of 21% (23% among films), against a bar of 11% and 64% for predicting no change", "least_change_taken_as_resolved": "26%"}, "refractive index": {"bar": "missed, with an error in a change of 4.1% among films, against a bar of 3.5% and 19% for predicting no change", "least_change_taken_as_resolved": "7%"}, "dielectric constant κ": {"bar": "missed, with an error in a change of 37% (45% among films), against a bar of 15% and 90% for predicting no change", "least_change_taken_as_resolved": "57%"}, "Tauc gap": {"bar": "missed, with an error in a change of 23%, against a bar of 9% and 39% for predicting no change", "least_change_taken_as_resolved": "26%"}, "mean bond length": {"bar": "missed, with an error in a change of 2.7% among films, against a bar of 2% and 22% for predicting no change", "least_change_taken_as_resolved": "4%"}, "mean coordination number": {"bar": "missed, with an error in a change of 13% (15% among films), against a bar of 10% and 69% for predicting no change", "least_change_taken_as_resolved": "17%"}}}, "atoms_in_the_cell": {"Al": 4, "O": 64, "Si": 29}, "density_g_per_cm3": 2.311, "youngs_modulus_gpa": 61.106, "mean_coordination": 3.97, "mean_bond_length_angstrom": 1.63, "formation_energy_ev_per_atom": -2.976, "static_dielectric_constant": 4.363, "refractive_index": 1.488, "tauc_gap_ev": 6.931, "bulk_modulus_gpa": 36.959, "shear_modulus_gpa": 24.953, "electronic_dielectric_constant": 2.19, "hse06_gap_between_levels_at_gamma_ev": 6.069, "failures": [], "structure_from_the_learned_potential": {"cubic_cell_side_angstrom": 11.209, "positions_angstrom": {"Al": [[4.157, 9.206, 4.43], [8.364, 10.746, 6.02], [1.188, 9.408, 4.204], [3.467, 0.297, 10.06]], "O": [[2.242, 4.322, 1.534], [0.024, 7.429, 1.06], [5.189, 10.635, 4.49], [6.214, 4.606, 7.683], [8.271, 0.101, 0.13], [8.275, 7.661, 9.45], [4.55, 1.612, 9.888], [2.534, 7.204, 1.573], [7.862, 6.549, 6.819], [3.67, 8.907, 6.098], [0.905, 1.211, 5.105], [10.612, 6.462, 8.879], [0.754, 2.888, 3.053], [0.679, 1.085, 7.757], [4.617, 4.263, 9.779], [1.512, 10.299, 6.211], [5.954, 7.565, 5.46], [3.188, 3.769, 6.162], [10.572, 0.445, 1.267], [4.119, 0.236, 6.73], [4.428, 7.387, 3.603], [6.656, 2.995, 10.857], [4.947, 8.07, 1.126], [4.414, 3.033, 0.916], [9.114, 6.472, 2.384], [8.402, 5.072, 8.947], [0.338, 10.055, 9.022], [8.525, 10.692, 2.683], [5.803, 6.602, 9.42], [3.932, 5.803, 7.725], [2.083, 6.122, 5.825], [10.025, 11.149, 6.251], [5.124, 2.158, 5.271], [8.791, 4.536, 4.064], [1.812, 0.754, 10.13], [9.92, 1.383, 3.648], [2.738, 9.531, 3.539], [1.565, 7.711, 8.341], [10.92, 4.781, 1.483], [3.77, 3.46, 3.472], [2.904, 10.008, 8.528], [6.913, 0.447, 6.17], [8.605, 4.094, 6.564], [4.085, 10.313, 11.106], [1.001, 5.471, 3.607], [5.139, 4.991, 4.983], [11.087, 10.239, 3.47], [10.356, 1.04, 9.894], [7.103, 1.624, 1.883], [6.807, 6.21, 3.392], [1.518, 5.011, 8.071], [10.681, 3.257, 5.351], [1.509, 6.189, 10.477], [6.197, 10.316, 1.481], [1.815, 8.749, 10.738], [6.464, 8.582, 7.814], [9.114, 2.552, 0.451], [9.328, 5.978, 11.118], [7.581, 4.273, 1.786], [10.577, 5.797, 5.656], [8.14, 9.061, 5.864], [4.521, 5.504, 1.892], [0.567, 7.891, 4.665], [6.268, 9.061, 10.369]], "Si": [[7.741, 5.067, 7.486], [3.107, 10.171, 6.855], [1.49, 7.399, 0.369], [5.587, 6.419, 4.395], [4.324, 3.538, 4.997], [10.079, 0.014, 2.765], [11.167, 2.2, 4.259], [0.509, 0.474, 9.255], [9.172, 6.325, 9.583], [5.136, 5.316, 8.683], [0.925, 4.364, 2.446], [1.624, 9.095, 9.166], [7.605, 2.885, 0.955], [0.738, 6.357, 4.944], [6.687, 7.967, 9.295], [8.065, 5.347, 2.889], [9.664, 4.485, 5.416], [3.766, 4.049, 1.963], [10.191, 6.197, 1.225], [9.61, 1.042, 0.101], [5.048, 2.936, 10.623], [5.328, 9.477, 0.404], [1.001, 6.281, 8.929], [4.075, 7.056, 1.979], [7.473, 0.06, 1.567], [2.692, 5.131, 6.927], [0.378, 0.338, 6.36], [5.367, 0.555, 5.634], [7.157, 7.974, 6.477]]}}, "structure_relaxed_by_dft": {"cubic_cell_side_angstrom": 11.183, "positions_angstrom": {"Al": [[4.162, 9.169, 4.424], [8.367, 10.713, 5.999], [1.197, 9.392, 4.212], [3.454, 0.29, 10.034]], "O": [[2.233, 4.321, 1.519], [0.022, 7.43, 1.059], [5.2, 10.591, 4.478], [6.181, 4.575, 7.676], [8.243, 0.104, 0.13], [8.25, 7.669, 9.407], [4.54, 1.601, 9.845], [2.532, 7.183, 1.567], [7.818, 6.518, 6.794], [3.68, 8.873, 6.095], [0.927, 1.205, 5.077], [10.576, 6.453, 8.865], [0.744, 2.886, 3.033], [0.701, 1.094, 7.731], [4.592, 4.262, 9.776], [1.528, 10.273, 6.187], [5.936, 7.571, 5.431], [3.183, 3.739, 6.161], [10.55, 0.432, 1.261], [4.129, 0.237, 6.71], [4.411, 7.36, 3.591], [6.64, 2.989, 10.828], [4.949, 8.041, 1.118], [4.401, 3.001, 0.917], [9.106, 6.47, 2.416], [8.36, 5.07, 8.945], [0.336, 10.036, 8.984], [8.503, 10.659, 2.682], [5.784, 6.6, 9.393], [3.907, 5.794, 7.714], [2.083, 6.088, 5.795], [10.022, 11.12, 6.236], [5.127, 2.149, 5.241], [8.772, 4.512, 4.068], [1.805, 0.753, 10.115], [9.894, 1.375, 3.64], [2.743, 9.5, 3.538], [1.56, 7.693, 8.31], [10.881, 4.778, 1.457], [3.748, 3.463, 3.468], [2.904, 9.998, 8.513], [6.923, 0.445, 6.149], [8.59, 4.067, 6.573], [4.056, 10.29, 11.097], [0.974, 5.47, 3.584], [5.124, 4.979, 4.99], [11.071, 10.215, 3.473], [10.327, 1.039, 9.861], [7.086, 1.628, 1.888], [6.788, 6.186, 3.393], [1.495, 4.987, 8.048], [10.67, 3.238, 5.348], [1.505, 6.177, 10.451], [6.173, 10.293, 1.49], [1.813, 8.737, 10.707], [6.441, 8.579, 7.777], [9.101, 2.55, 0.453], [9.268, 6.012, 11.113], [7.572, 4.276, 1.778], [10.552, 5.778, 5.662], [8.15, 9.029, 5.843], [4.521, 5.48, 1.875], [0.568, 7.884, 4.677], [6.24, 9.064, 10.335]], "Si": [[7.71, 5.039, 7.479], [3.119, 10.146, 6.838], [1.487, 7.39, 0.367], [5.568, 6.402, 4.39], [4.314, 3.525, 4.989], [10.059, 0.004, 2.76], [11.147, 2.19, 4.243], [0.51, 0.482, 9.228], [9.135, 6.327, 9.568], [5.112, 5.307, 8.671], [0.91, 4.361, 2.423], [1.623, 9.076, 9.136], [7.59, 2.886, 0.953], [0.728, 6.344, 4.933], [6.661, 7.971, 9.261], [8.054, 5.335, 2.896], [9.645, 4.461, 5.421], [3.753, 4.03, 1.951], [10.157, 6.204, 1.231], [9.589, 1.04, 0.097], [5.032, 2.922, 10.594], [5.308, 9.459, 0.408], [0.989, 6.265, 8.904], [4.071, 7.031, 1.969], [7.45, 0.061, 1.572], [2.677, 5.106, 6.912], [0.398, 0.34, 6.339], [5.377, 0.55, 5.612], [7.143, 7.958, 6.45]]}}, "run_times": ["melt and quench on the learned potential PET-MAD-S 1.6 (with VASP's single points, to correct its pressure), 5 runs (97 to 100 atoms): 4,462 to 6,325 s each on 4 vCPUs (AMD EPYC).", "r²SCAN+rVV10 relaxation in VASP, 6 runs (97 to 102 atoms): 259 to 662 s each on 16 vCPUs (AMD EPYC, Intel Xeon).", "r²SCAN response to a field in VASP, 4 runs (97 to 102 atoms): 709 to 1,346 s each on 16 vCPUs (AMD EPYC, Intel Xeon).", "r²SCAN+rVV10 force constants in VASP, 4 runs (97 to 102 atoms): 455 to 784 s each on 16 vCPUs (AMD EPYC).", "r²SCAN+rVV10 elastic constants in VASP, 6 runs (97 to 102 atoms): 612 to 1,342 s each on 16 vCPUs (AMD EPYC, Intel Xeon).", "HSE06 levels in VASP, 4 runs (97 to 102 atoms): 96 to 162 s each on 16 vCPUs (AMD EPYC).", "r²SCAN optical spectrum in VASP, 4 runs (97 to 102 atoms): 371 to 768 s each on 16 vCPUs (AMD EPYC, Intel Xeon).", "r²SCAN response to a field in VASP (again, by damped steps, as the Born charges had missed their sum rule), 3 runs (97 to 102 atoms): 1,264 to 1,522 s each on 16 vCPUs (AMD EPYC).", "melt and quench on the learned potential PET-MAD-S 1.6 (102 atoms): 3,644 s on 4 vCPUs (Intel Xeon)."]}